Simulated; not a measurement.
{"formula": "La3RuC4", "space_group": "C2/m", "property": "Mössbauer parameters", "of": {"nucleus": "99Ru"}, "method": {"name": "r²SCAN", "program": "dft", "known_error": "In our tests its isomer shifts missed 11 measured ones by 0.06 mm/s on average, of a range of 1.9."}, "notes": ["The parameters are for atoms at rest. Velocities are for the γ ray of 89.4 keV. The coupling is eQVzz, for the excited level's tabulated quadrupole moment Q of +231 mb (Stone, IAEA, INDC(NDS)-0833, 2021).", "The isomer shift is against Ru metal, from the density at the nucleus by a straight line that is fitted to the measured shifts of 11 sites. Four of those are complex ions, which we calculated in salts of our own choice. We haven't compared this nucleus's calculated couplings with measured ones."], "values": {"sites": {"Ru": {"isomer_shift_mm_per_s": 0.03, "quadrupole_coupling_mm_per_s": -1.72, "Vzz_1e21_V_per_m2": -22.2, "asymmetry": 0.04, "Vzz_axis": "towards a neighbouring C"}}}, "structure": {"cell": {"a": 17.277, "b": 3.853, "c": 4.298, "beta": 96.73}, "sites": [["La", "2a", 0, 0, 0], ["La", "4i", 0.1758, 0, 0.7207], ["Ru", "2d", 0, 0.5, 0.5], ["C", "4i", 0.3263, 0, 0.7655], ["C", "4i", 0.3966, 0, 0.6729]], "relaxed_in": "r²SCAN", "starting_structure": "a calculated one from the Open Quantum Materials Database"}, "ground_state": {"method": "r²SCAN", "program": "dft", "energy_above_hull_meV_per_atom": 34, "magnetic_order": "none"}, "notes_on_the_results": {"notes": ["By Löwdin's projections, Ru's d orbitals hold 7.34 electrons, and dxy + dx²−y² − (dxz + dyz)/2 − dz² is +0.59, with z along the axis of Vzz. These counts move charge from anions to cations, so they compare only between sites with like neighbours, and to about 0.03 electron. A positive imbalance makes Vzz more positive, but uneven p orbitals, which aren't counted, often outweigh it."]}, "run_times": {"this_property": ["r²SCAN single point with electric field gradients, 2 runs (8 atoms): 13 s (1,296 k-points) and 22 s (2,940 k-points) on 16 vCPUs (AMD EPYC).", "r²SCAN single point (8 atoms, 675 k-points): 10 s on 16 vCPUs (AMD EPYC).", "Together these used 12 vCPU-minutes."]}}